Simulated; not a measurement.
{"step": "Mo((CH3)3CN)2(N(CH3)2)2* → Mo(CH3C(CH2)(CH3)N)((CH3)3CN)(N(CH3)2)2* + H*", "covered_by": "B*, 42 in the cell, or 24.0 a nm²", "face": "Mo(110)", "about": "Part of a network of reactions for the thermal atomic layer deposition of Mo on itself. The slab was cut from the crystal at rev-vdW-DF2's lattice (a = 3.149 Å), and is 6.7 Å thick, with its lowest 50% of atoms held. In rev-vdW-DF2's tests of this slab with Cl, CO and an adatom, a finer k-mesh than the energies' moved an energy of adsorption by up to 0.03 eV (1.5%), a wider cell (where the site was the same) by 0.02 eV (0.8%), and more held layers by 0.02 eV (0.9%), where the percentages are of those energies' mean size. ", "method": "Plane-wave PAW DFT in our DFT code. rev-vdW-DF2 made the structures and vibrations, from starts that learned potentials proposed, and r²SCAN+rVV10, optB88-vdW and RPBE are single points on those structures. optB88-vdW is close kin to rev-vdW-DF2, so their agreement shows little. RPBE has no dispersion, so it binds large fragments too weakly, to the slab and to each other. A star marks what is adsorbed. Energies are electronic, with no zero-point energy unless they say so. PET-MAD ran with D3 dispersion. The slab is Mo100, with its lowest 50 atoms held, in a cell of 1.75 nm² by 30 Å, with a dipole correction. Its k-mesh is 2×2 shifted for structures and 3×3 for energies, which are extrapolated from a Gaussian smearing of 0.2 eV. Each energy had a search for lower electronic states. rev-vdW-DF2's also tested for a magnet, and the other methods have spin only where it found one. In a bond or a structure the slab's atoms are marked (s) and the layer's (l), and z is from the slab's highest atom under the layer alone. Atoms count as bonded within 1.22 times the sum of their covalent radii plus 0.1 Å, and hollows of different stacking aren't told apart. Wavenumbers are with the slab held still, so by the reduced mass the stretch of a bond to one of its atoms is too low, by up to about half where that atom is much the lighter. The layer is held still too, so the stretch of a heavy atom's bond to one of its light atoms can be several times too low. The layer serves as the surface. Its atoms stay near their places in the lowest arrangement found in which all touch the slab, and none of the slab's moves by over about 1.8 Å. Each energy is taken against that layer alone. Whatever the equation names is added to the whole layer. Whether such a layer would form, or last at a process's temperature, isn't tested here. Each reactant and product is at its lowest found, in a cell of its own with the whole layer. But Mo((CH3)3CN)2(N(CH3)2)2* was sought by landing the free molecule, so a lower form may lie behind a barrier. A path may pass through such a form, and the values still count from the given one.", "the_layer_alone_in_rev-vdW-DF2": {"copies_by_their_bonds": {"B to 3 Mo": 34, "B to 4 Mo": 5, "B to 1 Mo": 3}, "contacts_of_bonding_length_between_copies": {"B–B": 69}}, "search": "The learned potential PET-MAD began 18 scans and 40 guesses with the bonds half made, and refined the lowest. Another search began from a low pose of Mo((CH3)3CN)2(N(CH3)2)2* that DFT had relaxed, and DFT also tried pulling that apart. DFT tried only the lowest few paths, and a lower one may exist. Moves between sites are taken to be faster than the step.", "known_errors": ["Against 15 barriers of small molecules on Ru, Rh, Ir and NiAl, derived from measurements (three are those of functionals that match molecular beams, one of them RPBE), the mean absolute error was 0.41 eV (46% of the mean size) in rev-vdW-DF2, 0.50 (55%) in r²SCAN+rVV10, 0.35 (39%) in optB88-vdW and 0.16 (18%) in RPBE. On average rev-vdW-DF2 put the 7 from the gas 0.56 eV (77%) too low, the 5 splittings on the surface 0.29 eV (31%) too low and the 3 recombinations 0.28 eV (22%) too high. In rev-vdW-DF2, 29 differences between them of over 0.2 eV (0.87 on average) were 58% off, and 86% had the right sign. So rev-vdW-DF2 missed our pass mark (0.2 eV and 25%, with differences under 50% off and 85% right in sign). RPBE met it. Trends between faces are barely tested. No measured case had a halogen, a precursor or a large ligand, or was on Mo or a silicide.", "In all 26 whole reactions that were checked against tabulated enthalpies (of metal halides, carbonyls and RuO₄), all four methods put the way from the gaseous precursor to the film too far uphill, by a mean 1.6 to 1.9 eV a molecule (47% to 57% of the mean size). Their spread doesn't show this error, and how it's shared among the steps is unknown.", "That check is of clean faces. Among spectators only two values were checked, water's binding among O on Ru and CO's barrier to burning among O on Rh (with 0.44 of a layer, against the measured 0.5), and the mean absolute error was 0.18 eV (20% of the mean size) in rev-vdW-DF2, 0.33 (37%) in r²SCAN+rVV10, 0.18 (21%) in optB88-vdW and 0.27 (30%) in RPBE. These are too few for a pass.", "A lower arrangement may exist. A fragment that is no step's reactant has seldom had such a start.", "Of 161 random states and tops on covered faces, a search twice as long from another seed found one lower by over 0.1 eV for 29 (18%), by 1.12 eV at most, and only a higher one for 25. It found one for 1 of the 2 that had none.", "In 14 random cases with no spin in the narrower cells, VASP's r²SCAN+rVV10 gave the saddles' heights over their two ends within 0.008 eV of this program's on average (1.0% of their mean size), and 0.04 eV at worst."], "outcome": "The top is a saddle that was converged on DFT's forces, with a negative curvature along its mode. DFT relaxations from its two sides gave the structures before and after it. Those could stop at 0.05 eV/Å, so either may be a shelf and no true minimum.", "top_above_the_reactants_eV": {"covered": {"rev-vdW-DF2": 1.81, "r²SCAN+rVV10": 1.86, "optB88-vdW": 2.08, "RPBE": 2.52, "range": "0.71 eV, 34% of their mean size (0.27 eV without RPBE)"}, "clean": {"rev-vdW-DF2": 0.76, "r²SCAN+rVV10": 0.8, "optB88-vdW": 0.86, "RPBE": 0.95}}, "top_above_the_free_molecule_eV": {"covered": {"rev-vdW-DF2": -2.47, "r²SCAN+rVV10": -2.52, "optB88-vdW": -2.22, "RPBE": 1.91, "range": "4.43 eV, 194% of their mean size (0.30 eV without RPBE)", "signs": "differ, but only by RPBE's"}, "clean": {"rev-vdW-DF2": -3.92, "r²SCAN+rVV10": -4.48, "optB88-vdW": -3.82, "RPBE": 0.51}}, "rise_of_the_top_from_the_clean_face_eV": {"rev-vdW-DF2": 1.45, "r²SCAN+rVV10": 1.96, "optB88-vdW": 1.6, "RPBE": 1.4, "range": "0.56 eV, 35% of their mean size (0.51 eV without RPBE)", "signs": "agree"}, "rates": {"about": "By transition-state theory, at kT/h over the highest in free energy of the top and the two sides, with no tunnelling, diffusion or count of equivalent paths. Where two fragments meet, a constant is per site, and is to be multiplied by both coverages. The adsorbate's atoms vibrate harmonically on a rigid slab, with imaginary modes and those under 50 cm⁻¹ raised to that, which understates the entropy of what is loosely bound. They leave out the layer's own vibrations and the entropy of its arrangements. The products apart have no energy here, so no rise to them is counted.", "°C": [200, 300, 400], "forward": {"rev-vdW-DF2_zero_point_change_to_the_top_eV": -0.08, "rev-vdW-DF2_prefactor_over_the_top_at_300_°C_per_s": "1.6e+11", "log10_rate_constant_per_s": {"rev-vdW-DF2": [-7.2, -4.0, -1.8], "r²SCAN+rVV10": [-7.8, -4.5, -2.2], "optB88-vdW": [-10.1, -6.4, -3.8], "RPBE": [-14.8, -10.3, -7.1], "range": [7.6, 6.3, 5.3], "range_without_RPBE": [2.9, 2.4, 2.0]}}, "from_the_gas": {"about": "Of an ideal gas that is trapped at every collision, and then either leaves or takes this step, on 15 sites a nm².", "collisions_per_site_and_s_at_10_Pa": [4500.0, 4100.0, 3700.0], "log10_chance_per_collision": {"rev-vdW-DF2": [0.0, 0.0, 0.0], "r²SCAN+rVV10": [0.0, 0.0, 0.0], "optB88-vdW": [0.0, 0.0, 0.0], "RPBE": [-35.8, -32.1, -29.4], "range": [35.8, 32.1, 29.4], "range_without_RPBE": [0.0, 0.0, 0.0]}}}, "in_rev-vdW-DF2": {"apart": {"Mo((CH3)3CN)2(N(CH3)2)2*": "Mo to 7 B; N to 1 B (×3)", "H*": "H to 1 B"}, "along_the_path": {"before": {"eV_against_the_top_on_the_structures_mesh": -0.98, "parting_C7–H10_Å": 1.1, "bonded": "Mo to 7 B and 1 Mo; N to 2 B; N to 1 B (×3)"}, "top": {"eV_against_the_top_on_the_structures_mesh": 0.0, "parting_C7–H10_Å": 1.3, "bonded": "Mo to 7 B and 1 Mo; C to 1 B; H to 1 B; N to 2 B; N to 1 B (×3)"}, "after": {"eV_against_the_top_on_the_structures_mesh": -1.4, "parting_C7–H10_Å": 2.19, "bonded": "Mo to 7 B and 1 Mo; C to 1 B; H to 1 B and 2 Mo; N to 2 B; N to 1 B (×3)"}}, "at_the_top": {"bonds_to_the_slab_Å": {"Mo1–B(l)": [2.23, 2.31, 2.32, 2.32, 2.51, 2.56, 2.63], "Mo1–Mo(s)": [3.3], "C7–B(l)": [1.94], "H10–B(l)": [1.32], "N15–B(l)": [1.53, 1.57], "N29–B(l)": [1.47], "N34–B(l)": [1.53], "N43–B(l)": [1.58]}, "own_bonds_Å": {"C2–C6": 1.54, "C6–C7": 1.54, "C7–H10": 1.3, "C6–C11": 1.54, "Mo1–N15": 2.15, "C6–N15": 1.55, "C16–C20": 1.55, "C20–C21": 1.53, "C20–C25": 1.55, "Mo1–N29": 2.06, "C20–N29": 1.47, "Mo1–N34": 2.28, "C30–N34": 1.47, "N34–C35": 1.47, "Mo1–N43": 2.25, "C39–N43": 1.48, "N43–C44": 1.47}, "bader_charge_e": -2.31, "bader_charges_e": {"Mo1": 1.43, "C2": 0.02, "C6": 0.3, "C7": -0.16, "C11": 0.02, "N15": -1.7, "C16": 0.02, "C20": 0.37, "C21": 0.02, "C25": 0.02, "N29": -1.44, "C30": 0.3, "N34": -1.35, "C35": 0.3, "C39": 0.31, "N43": -1.29, "C44": 0.3}, "work_function_eV": {"the_layer_alone": 5.47, "with_it": 3.8}, "moment_of_the_cell_μB": 0.43, "wavenumbers_cm-1": "508i 72 79 83 93 125 144 154 162 183 188 192 204 213 225 231 240 248 258 259 262 264 281 303 305 310 330 338 345 352 362 366 368 375 389 409 413 452 469 474 490 501 520 546 564 589 602 643 666 729 772 786 858 879 897 901 922 923 925 938 948 992 993 1003 1010 1011 1014 1071 1076 1078 1112 1120 1125 1129 1131 1153 1162 1167 1189 1210 1215 1217 1229 1338 1340 1351 1365 1370 1382 1384 1387 1408 1412 1414 1416 1420 1422 1425 1426 1429 1430 1435 1439 1444 1449 1450 1453 1455 1468 1472 1475 1905 2911 2912 2913 2919 2922 2933 2934 2946 2951 2966 2972 2973 2976 2992 2996 3002 3004 3007 3012 3035 3039 3051 3052 3091 3102 3110 3112 3117 3120", "structure_Å": "Mo1 0.00 0.00 3.05; C2 -0.98 -2.68 5.21; H3 -1.61 -3.08 6.01; H4 -0.81 -1.61 5.43; H5 -0.02 -3.20 5.25; C6 -1.71 -2.83 3.86; C7 -1.52 -4.25 3.31; H8 -0.52 -4.68 3.53; H9 -2.25 -4.95 3.71; H10 -1.12 -4.14 2.07; C11 -3.20 -2.62 4.23; H12 -3.53 -3.54 4.74; H13 -3.87 -2.47 3.39; H14 -3.31 -1.80 4.95; N15 -1.14 -1.81 2.83; C16 0.80 3.74 5.10; H17 1.19 4.27 5.98; H18 -0.29 3.75 5.16; H19 1.12 4.30 4.20; C20 1.37 2.30 5.08; C21 0.83 1.50 6.26; H22 -0.27 1.43 6.22; H23 1.10 1.99 7.21; H24 1.24 0.48 6.28; C25 2.91 2.44 5.18; H26 3.16 3.08 6.05; H27 3.32 2.93 4.28; H28 3.41 1.48 5.32; N29 0.99 1.63 3.82; C30 -1.94 2.41 3.66; H31 -2.87 2.97 3.44; H32 -1.87 2.26 4.75; H33 -1.08 2.99 3.31; N34 -2.00 1.09 3.01; C35 -3.16 0.42 3.63; H36 -2.94 0.21 4.69; H37 -3.43 -0.49 3.10; H38 -4.03 1.10 3.58; C39 1.82 -2.76 3.84; H40 1.01 -3.35 3.42; H41 1.81 -2.78 4.94; H42 2.77 -3.21 3.50; N43 1.77 -1.36 3.38; C44 2.93 -0.70 4.00; H45 3.08 0.30 3.59; H46 2.74 -0.63 5.08; H47 3.84 -1.29 3.83; Mo(s) 0.01 -0.35 -0.23; B(l) 1.52 -1.25 1.82; B(l) -0.20 -2.04 1.60; B(l) 0.05 1.42 1.32; B(l) 1.36 2.08 2.47; B(l) -1.60 0.79 1.57; B(l) 1.51 0.58 1.40; B(l) -1.80 -1.23 1.58; B(l) -2.26 -4.58 1.54"}}, "run_times": ["a search for a fragment's layers with the learned potential PET-MAD (142 atoms): 2,885 s on 16 vCPUs (AMD EPYC).", "anneals by molecular dynamics, and relaxations with a learned potential, and not DFT (142 atoms): 61 s on one shared H100.", "relaxations with a learned potential, and not DFT (142 atoms): 2 s on one shared H100.", "rev-vdW-DF2 relaxation of a slab in our DFT code, 5 runs (142 atoms): 243 to 820 s each on 16 vCPUs (AMD EPYC, Intel Xeon).", "rev-vdW-DF2 single point on a slab in our DFT code, with a search for lower electronic states, 2 runs (142 atoms): 94 to 507 s each on 16 vCPUs (AMD EPYC).", "a search for a fragment's poses with the learned potential PET-MAD (189 atoms): 2,707 s on 16 vCPUs (AMD EPYC).", "a search for a step's saddles with the learned potential PET-MAD, 2 runs (189 atoms): 1,963 to 3,667 s each on 16 vCPUs (AMD EPYC, Intel Xeon).", "rev-vdW-DF2 search for a saddle and its ends in our DFT code, with the learned potential PET-MAD choosing the steps, 2 runs (189 atoms): 3,530 to 4,992 s each on 16 vCPUs (AMD EPYC, Intel Xeon).", "a run of our DFT code that needed more memory, 2 runs (142 to 189 atoms): 271 to 3,572 s each on 16 vCPUs (AMD EPYC).", "rev-vdW-DF2 single point on a slab in our DFT code, with a search for lower electronic states, 2 runs (142 to 189 atoms): 409 to 466 s each on 32 vCPUs (AMD EPYC).", "r²SCAN+rVV10 single point on a slab in our DFT code, with a search for lower electronic states (142 atoms): 440 s on 16 vCPUs (AMD EPYC).", "optB88-vdW single point on a slab in our DFT code, with a search for lower electronic states (142 atoms): 183 s on 16 vCPUs (AMD EPYC).", "RPBE single point on a slab in our DFT code, with a search for lower electronic states (142 atoms): 192 s on 16 vCPUs (AMD EPYC).", "rev-vdW-DF2 search for a saddle and its ends in our DFT code, with the learned potential PET-MAD choosing the steps (189 atoms): 2,839 s on 32 vCPUs (AMD EPYC).", "r²SCAN+rVV10 single point on a slab in our DFT code, with a search for lower electronic states (189 atoms): 500 s on 32 vCPUs (AMD EPYC).", "optB88-vdW single point on a slab in our DFT code, with a search for lower electronic states (189 atoms): 463 s on 32 vCPUs (AMD EPYC).", "RPBE single point on a slab in our DFT code, with a search for lower electronic states (189 atoms): 335 s on 32 vCPUs (AMD EPYC).", "rev-vdW-DF2 force constants of an adsorbate by finite differences in our DFT code, 8 runs (189 atoms): 3,416 to 10,526 s each on 16 vCPUs (AMD EPYC, Intel Xeon)."]}